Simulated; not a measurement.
{"formula": "Mg2PN3", "space_group": "Cmc2_1", "property": "point defect", "of": {"defect": "C on N's site", "site": ["N", "4a", 0, 0.3901, 0.1236]}, "method": {"name": "HSE06 supercell at one k-point, with the atoms held where r²SCAN left them after a search in PBEsol, and corrected for its size", "program": "VASP 6.6.1, with our DFT code for the band gap and the permittivities, and pydefect 0.10.1 for the correction", "known_error": "Only two deep acceptors' levels were checked, which were 0.06 and 0.13 eV deeper than measured."}, "notes": ["Only the nearest neighbours are listed, so longer bonds may be left out.", "The remaining notes are on the crystal's structure and ground state.", "The gap in r²SCAN is typically 20 to 30% too narrow, by our tests."], "caution": "Some of these results are doubtful; see the notes after them.", "values": {"host_band_gap_eV": 5.06, "stable_charges": [0, -1], "transition_levels": [{"charges": "0/-1", "above_valence_band_eV": 1.52, "below_conduction_band_eV": 3.54}]}, "structure": {"cell": {"a": 9.723, "b": 5.653, "c": 4.708}, "sites": [["Mg", "8b", 0.1633, 0.1662, 0], ["P", "4a", 0, 0.338, 0.478], ["N", "4a", 0, 0.3901, 0.1236], ["N", "8b", 0.1405, 0.1968, 0.5498]], "relaxed_in": "r²SCAN", "starting_structure": "a calculated one from the Materials Project"}, "ground_state": {"method": "r²SCAN", "program": "our DFT code", "energy_above_hull_meV_per_atom": 0, "magnetic_order": "none"}, "notes_on_the_results": {"notes": ["Charges from +1 to −1 were calculated, in a supercell of 72 atoms whose images lie 9.7 Å apart. There, at one mean-value k-point, away from Γ, VASP relaxed seven defect structures with PBEsol, and then, with r²SCAN, the best at each charge that the defect held. A relaxation stops, often at its first step in the second functional, once it is predicted to gain under 4 meV more in the first or 8 meV in the second, and that gain is counted. One that runs out of steps may have up to 50 meV left. The size correction (after Kumagai and Oba) uses a static permittivity of 7.4 to 12.8 by axis. Of two sites it is on the one that is lowest at a charge of −1, by 0.51 eV in PBEsol. Its other charges were started only there, and on another site its levels may differ.", "VASP then ran HSE06 on three of the defect's structures and on the perfect cell, with the atoms held. Those are the states that were stable in r²SCAN or might become so, and the hybrid hasn't tested any other charge. The valence-band top is the perfect cell's highest level, moved by r²SCAN's step from its k-point to the true top, and the gap of 5.1 eV is HSE06's by our DFT code.", "As the Fermi level rises through the gap, the defect's charge goes from 0 to −1. (0/−1) lies 1.52 eV above the valence-band top and 3.54 eV below the conduction-band bottom. No positive state was found to be stable in the gap (though the crossing (+1/0) lies only 0.13 eV inside the valence band).", "Counting from the valence-band top, the study from r²SCAN's energies, in the same gap, has (+1/0) at 0.21 eV; (0/−1) at 1.71 eV.", "At a charge of −1, it has 2 P at 1.70 Å and 2 Mg at 2.10 Å, where N had 2 P at 1.69 Å and 2 Mg at 2.11 Å. At a charge of 0, with one unpaired electron and 49% of the atoms' spin on one C, it has 2 P at 1.72 Å and 2 Mg at 2.16 Å, where N had 2 P at 1.69 Å and 2 Mg at 2.11 Å.", "At a charge of +1, HSE06 leaves a force of 1.0 eV/Å, net of any in the perfect cell, on an atom of a localised state that misses being stable by 0.13 eV, so that state might gain up to some tenths of an eV by relaxing.", "HSE06 often makes so wide a gap too narrow, by a few tenths of an eV or, in the widest, by over 2 eV, so levels may lie further from one edge or both than is given, and one just inside the true gap may be missed."]}, "run_times": {"this_property": ["Our DFT code, r²SCAN single point (12 atoms, 72 k-points): 4 s on 4 vCPUs (AMD EPYC).", "Our DFT code, HSE06 single point with band energies (12 atoms, 48 k-points, bands at 5 k-points): 20 s on 16 vCPUs (AMD EPYC).", "Our DFT code, r²SCAN single point with band energies (12 atoms, 126 k-points, bands at 4 k-points): 8 s on 4 vCPUs (AMD EPYC).", "Our DFT code, r²SCAN DFPT Γ-point phonons, permittivity and Born charges with their ground state (12 atoms, 72 k-points, further k-points of its own for the field's response): 19 s on 16 vCPUs (Intel Xeon).", "pydefect, finite-size charge corrections, 9 runs: 2 s each on 4 vCPUs, summing to 18 s.", "Its runs, timed or not, include those on the perfect crystal, and the semilocal search for the defect's structures."]}}